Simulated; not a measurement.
{"formula": "CaSe", "space_group": "Fm-3m", "property": "cell", "units": {"volume": "Å³ per atom", "a": "Å"}, "notes": ["A calculated cell leaves out zero-point and thermal expansion, unless its method names them.", "The starting structure is a measured one from the Crystallography Open Database, with 2 atoms in the primitive cell.", "A method without structure_from relaxed the crystal itself. Its time sums all of its runs on this crystal, with any search of magnetic orders. A method with structure_from starts from that ground state, whose runs its time leaves out, and so does one with relaxed_again_from, which then relaxes the crystal by its own method. Runs on elements and free atoms, which many crystals share, are mostly left out too. Machines differ, so like runs' times can differ severalfold. K-points are counted before symmetry."], "calculated": {"learned potentials": [{"method": "MACE-MPA-0 (a learned potential that was trained on PBE), at its own relaxed structure and not DFT's", "program": "UPET 0.3.1; MACE 0.3.16; ASE 3.30", "calculation": "a look by learned potentials", "values": {"volume": 26.65}, "vCPU_hours": 0.2, "longest_run": "The learned potentials MACE-MPA-0, PET-MAD, PET-OMat and PET-OMATPES, relaxation in each (1 atom): 37 s on 4 vCPUs (AMD EPYC)", "time_is_shared_with": ["PET-MAD", "PET-OMATPES", "PET-OMat"]}, {"method": "PET-MAD (a learned potential that was trained on r²SCAN), at its own relaxed structure and not DFT's", "program": "UPET 0.3.1; MACE 0.3.16; ASE 3.30", "calculation": "a look by learned potentials", "values": {"volume": 26.24}, "vCPU_hours": 0.2, "longest_run": "The learned potentials MACE-MPA-0, PET-MAD, PET-OMat and PET-OMATPES, relaxation in each (1 atom): 37 s on 4 vCPUs (AMD EPYC)", "time_is_shared_with": ["PET-OMATPES", "PET-OMat", "MACE-MPA-0"]}, {"method": "PET-OMat (a learned potential that was trained on PBE), at its own relaxed structure and not DFT's", "program": "UPET 0.3.1; MACE 0.3.16; ASE 3.30", "calculation": "a look by learned potentials", "values": {"volume": 26.55}, "vCPU_hours": 0.2, "longest_run": "The learned potentials MACE-MPA-0, PET-MAD, PET-OMat and PET-OMATPES, relaxation in each (1 atom): 37 s on 4 vCPUs (AMD EPYC)", "time_is_shared_with": ["PET-MAD", "PET-OMATPES", "MACE-MPA-0"]}, {"method": "PET-OMATPES (a learned potential that was trained on r²SCAN), at its own relaxed structure and not DFT's", "program": "UPET 0.3.1; MACE 0.3.16; ASE 3.30", "calculation": "a look by learned potentials", "values": {"volume": 26.24}, "vCPU_hours": 0.2, "longest_run": "The learned potentials MACE-MPA-0, PET-MAD, PET-OMat and PET-OMATPES, relaxation in each (1 atom): 37 s on 4 vCPUs (AMD EPYC)", "time_is_shared_with": ["PET-MAD", "PET-OMat", "MACE-MPA-0"]}], "the local density approximation": [{"method": "LDA", "program": "our DFT code", "values": {"volume": 24.28, "a": 5.792}, "vCPU_hours": 0.02, "longest_run": "Our DFT code, LDA relaxation (2 atoms, 6×6×6 k-mesh, 5 steps): 2 s on 4 vCPUs (Intel Xeon)"}], "GGAs": [{"method": "AM05", "program": "VASP 6.6.1", "values": {"volume": 25.53, "a": 5.889}}, {"method": "BLYP", "program": "our DFT code", "values": {"volume": 27.54, "a": 6.04}, "vCPU_hours": 0.021, "longest_run": "Our DFT code, BLYP single point (2 atoms, 6×6×6 k-mesh, spin-polarised): 2 s on 4 vCPUs (Intel Xeon)"}, {"method": "PBE", "program": "VASP 6.6.1", "values": {"volume": 26.44, "a": 5.958}}, {"method": "PBE", "program": "our DFT code", "values": {"volume": 26.44, "a": 5.959}, "vCPU_hours": 0.022, "longest_run": "Our DFT code, PBE relaxation (2 atoms, 6×6×6 k-mesh, 4 steps): 2 s on 4 vCPUs (Intel Xeon)"}, {"method": "PBEsol", "program": "our DFT code", "values": {"volume": 25.27, "a": 5.869}, "vCPU_hours": 0.02, "longest_run": "Our DFT code, PBEsol relaxation (2 atoms, 6×6×6 k-mesh, 5 steps): 2 s on 4 vCPUs (Intel Xeon)"}, {"method": "PBEsol", "program": "VASP 6.6.1", "values": {"volume": 25.24, "a": 5.866}}, {"method": "revPBE", "program": "our DFT code", "values": {"volume": 27.29, "a": 6.021}, "vCPU_hours": 0.02, "longest_run": "Our DFT code, revPBE relaxation (2 atoms, 6×6×6 k-mesh, 4 steps): 2 s on 4 vCPUs (Intel Xeon)"}, {"method": "RPBE", "program": "our DFT code", "values": {"volume": 27.55, "a": 6.04}, "vCPU_hours": 0.022, "longest_run": "Our DFT code, RPBE relaxation (2 atoms, 6×6×6 k-mesh, 5 steps): 3 s on 4 vCPUs (Intel Xeon)"}, {"method": "PBEsol, at 300 K with vibrations, on the crystal relaxed again in that", "program": "Our DFT code; the learned potential PET-OMAD; the learned potential PET-MAD; the learned potential PET-OMat", "relaxed_again_from": "r²SCAN+rVV10", "calculation": "quasi-harmonic phonons", "notes": ["Learned potentials only chose its wavevectors and screened its stability."], "values": {"volume": 25.65}, "details": {"volume": "and 25.27 without them"}, "vCPU_hours": 0.36, "longest_run": "Our DFT code, PBEsol single point (8 atoms, 150 k-points): 26 s on 4 vCPUs (Intel Xeon)"}], "GGAs with dispersion forces": [{"method": "BEEF-vdW", "program": "VASP 6.6.1", "values": {"volume": 27.03, "a": 6.002}}, {"method": "optB86b-vdW", "program": "VASP 6.6.1", "values": {"volume": 25.66, "a": 5.899}}, {"method": "optB88-vdW", "program": "VASP 6.6.1", "values": {"volume": 25.91, "a": 5.918}}, {"method": "PBE+D3", "program": "our DFT code", "values": {"volume": 25.28, "a": 5.87}, "vCPU_hours": 0.023, "longest_run": "Our DFT code, PBE+D3 relaxation (2 atoms, 6×6×6 k-mesh, 5 steps): 2 s on 4 vCPUs (Intel Xeon)"}, {"method": "rev-vdW-DF2", "program": "VASP 6.6.1", "values": {"volume": 25.71, "a": 5.903}}, {"method": "revPBE+D3", "program": "our DFT code", "values": {"volume": 25.0, "a": 5.848}, "vCPU_hours": 0.022, "longest_run": "Our DFT code, revPBE+D3 single point (2 atoms, 6×6×6 k-mesh, spin-polarised): 2 s on 4 vCPUs (Intel Xeon)"}, {"method": "rVV10", "program": "VASP 6.6.1", "values": {"volume": 26.45, "a": 5.959}}, {"method": "vdW-DF-cx", "program": "VASP 6.6.1", "values": {"volume": 25.47, "a": 5.885}}, {"method": "vdW-DF2", "program": "VASP 6.6.1", "values": {"volume": 27.67, "a": 6.049}}, {"method": "vdW-DF3-opt2", "program": "VASP 6.6.1", "values": {"volume": 25.51, "a": 5.887}}], "meta-GGAs": [{"method": "LAK", "program": "VASP 6.6.1", "values": {"volume": 26.67, "a": 5.975}}, {"method": "MS2", "program": "VASP 6.6.1", "values": {"volume": 26.04, "a": 5.928}}, {"method": "OFR2", "program": "VASP 6.6.1", "values": {"volume": 25.23, "a": 5.866}}, {"method": "revTPSS", "program": "VASP 6.6.1", "values": {"volume": 26.09, "a": 5.932}}, {"method": "r²SCAN", "program": "our DFT code", "values": {"volume": 26.13, "a": 5.935}, "vCPU_hours": 0.031, "longest_run": "Our DFT code, r²SCAN relaxation (2 atoms, 6×6×6 k-mesh, 4 steps): 8 s on 4 vCPUs (Intel Xeon)"}, {"method": "r²SCAN", "program": "VASP 6.6.1", "values": {"volume": 26.1, "a": 5.932}}, {"method": "r²SCAN", "program": "ABINIT 10.8.3", "values": {"volume": 26.13, "a": 5.935}}, {"method": "r²SCAN+D3", "program": "our DFT code", "values": {"volume": 25.63, "a": 5.896}, "vCPU_hours": 0.026, "longest_run": "Our DFT code, r²SCAN+D3 single point (2 atoms, 6×6×6 k-mesh, spin-polarised): 3 s on 4 vCPUs (Intel Xeon)"}, {"method": "r²SCAN+D4", "program": "our DFT code", "values": {"volume": 25.89, "a": 5.917}, "vCPU_hours": 0.024, "longest_run": "Our DFT code, r²SCAN+D4 single point (2 atoms, 6×6×6 k-mesh, spin-polarised): 3 s on 4 vCPUs (Intel Xeon)"}, {"method": "r²SCAN+rVV10", "program": "our DFT code", "values": {"volume": 25.78, "a": 5.909}, "vCPU_hours": 0.036, "longest_run": "Our DFT code, r²SCAN+rVV10 single point (2 atoms, 9×9×9 k-mesh): 6 s on 4 vCPUs (Intel Xeon)"}, {"method": "r²SCAN-L", "program": "VASP 6.6.1", "values": {"volume": 25.81, "a": 5.91}}, {"method": "SCAN", "program": "VASP 6.6.1", "values": {"volume": 25.96, "a": 5.922}}, {"method": "r²SCAN+rVV10, at 300 K with vibrations", "program": "Our DFT code; the learned potential PET-OMAD; the learned potential PET-MAD; the learned potential PET-OMat", "structure_from": "r²SCAN+rVV10", "calculation": "quasi-harmonic phonons", "notes": ["Learned potentials only chose its wavevectors and screened its stability."], "values": {"volume": 26.14}, "details": {"volume": "and 25.78 without them"}, "vCPU_hours": 1.8, "longest_run": "Our DFT code, r²SCAN+rVV10 single point (8 atoms, 128 k-points): 2.1 min on 4 vCPUs (Intel Xeon)"}], "hybrid functionals": [{"method": "B3LYP", "program": "our DFT code", "values": {"volume": 27.11, "a": 6.008}, "vCPU_hours": 0.16, "longest_run": "Our DFT code, B3LYP relaxation (2 atoms, 5×5×5 k-mesh, 4 steps): 25 s on 16 vCPUs (Intel Xeon)"}, {"method": "HSE06", "program": "our DFT code", "values": {"volume": 26.28, "a": 5.946}, "vCPU_hours": 0.13, "longest_run": "Our DFT code, HSE06 relaxation (2 atoms, 5×5×5 k-mesh, 3 steps): 13 s on 16 vCPUs (Intel Xeon)"}, {"method": "HSE06", "program": "VASP 6.6.1", "values": {"volume": 26.2, "a": 5.94}}, {"method": "HSE06+D3", "program": "our DFT code", "values": {"volume": 24.84, "a": 5.836}, "vCPU_hours": 0.12, "longest_run": "Our DFT code, HSE06+D3 relaxation (2 atoms, 5×5×5 k-mesh, 4 steps): 14 s on 16 vCPUs (Intel Xeon)"}, {"method": "HSEsol", "program": "our DFT code", "values": {"volume": 25.44, "a": 5.882}, "vCPU_hours": 0.1, "longest_run": "Our DFT code, HSEsol relaxation (2 atoms, 5×5×5 k-mesh, 4 steps): 12 s on 16 vCPUs (Intel Xeon)"}, {"method": "PBE0", "program": "our DFT code", "values": {"volume": 26.26, "a": 5.945}, "vCPU_hours": 0.14, "longest_run": "Our DFT code, PBE0 relaxation (2 atoms, 5×5×5 k-mesh, 3 steps): 20 s on 16 vCPUs (Intel Xeon)"}, {"method": "r²SCAN0", "program": "our DFT code", "values": {"volume": 26.13, "a": 5.935}, "vCPU_hours": 0.099, "longest_run": "Our DFT code, r²SCAN0 single point (2 atoms, 6×6×6 k-mesh): 10 s on 16 vCPUs (Intel Xeon)"}, {"method": "r²SCANh", "program": "our DFT code", "values": {"volume": 26.13, "a": 5.935}, "vCPU_hours": 0.068, "longest_run": "Our DFT code, r²SCAN relaxation (2 atoms, 6×6×6 k-mesh, 4 steps): 8 s on 4 vCPUs (Intel Xeon)"}], "quantum Monte Carlo and coupled clusters": [{"method": "AFQMC", "program": "Our DFT code; VASP 6.6.1", "structure_from": "r²SCAN+rVV10", "calculation": "AFQMC on the volume", "qualified_as": {"volume": "in a supercell of 8 atoms, carried to the infinite crystal by the RPA"}, "uncertainty_of_the_calculation": {"volume": 0.28}, "notes": ["Our DFT code calculated the energy by auxiliary-field quantum Monte Carlo (AFQMC) at 23.33, 25.78 and 28.50 Å³ per atom, in a supercell of 8 atoms at one k-point, with a basis made from PBEsol's orbitals. VASP carried it to the infinite crystal by the random-phase approximation (RPA) on Hartree–Fock orbitals."], "values": {"volume": 25.99}}]}}